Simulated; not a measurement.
{"formula": "BaLaAgTe2Se", "space_group": "Cmcm", "property": "electric field gradients and quadrupole couplings", "method": {"name": "r²SCAN+rVV10", "program": "dft", "known_error": "In our tests on 74 crystals, 83 quadrupole couplings of various elements lay typically 10% from the measured ones, and within 25% four times in five, though small ones can be far off."}, "notes": ["The gradients are for atoms at rest. Vzz is the tensor's principal value of largest size. A coupling is the size of eQVzz/h, for the isotope's tabulated quadrupole moment Q (Stone, IAEA, INDC(NDS)-0833, 2021).", "Spin–orbit coupling is left out, which can move the gradients at and beside Te. In our tests it moved some heavy elements' by next to nothing, and Bi's in Bi₂Se₃ by over half.", "The remaining notes are on the crystal's structure and ground state.", "r²SCAN+rVV10 puts Cu's and Ag's filled d levels too high, so such a compound's gap is typically 0.6 to 1.1 eV too narrow, and can close.", "With spin–orbit coupling a gap in r²SCAN+rVV10 is usually too narrow, so it needn't be nearer the real one than the gap without."], "caution": "Some of these results are doubtful; see the notes after them.", "values": {"sites": {"Ag": {"Vzz_1e21_V_per_m2": -1.87, "asymmetry": 0.28}, "Ba": {"Vzz_1e21_V_per_m2": -1.81, "asymmetry": 0.35, "isotope": "137Ba", "quadrupole_coupling_size_MHz": 10.3, "highest_NQR_line_MHz": 5.26}, "La": {"Vzz_1e21_V_per_m2": -2.59, "asymmetry": 0.61, "Vzz_axis": "at 19° to its shortest bond (to Se)", "isotope": "139La", "quadrupole_coupling_size_MHz": 12.9, "highest_NQR_line_MHz": 2.66}, "Te": {"Vzz_1e21_V_per_m2": 15.8, "asymmetry": 0.11}, "Se": {"Vzz_1e21_V_per_m2": 11.2, "asymmetry": 0.98}}}, "structure": {"cell": {"a": 4.563, "b": 14.907, "c": 11.25}, "sites": [["Ag", "4c", 0, 0.4738, 0.25], ["Ba", "4c", 0, 0.7347, 0.25], ["La", "4a", 0, 0, 0], ["Te", "8f", 0, 0.3538, 0.0596], ["Se", "4c", 0, 0.0745, 0.25]], "relaxed_in": "r²SCAN+rVV10", "starting_structure": "a calculated one from the Open Quantum Materials Database"}, "ground_state": {"method": "r²SCAN+rVV10", "program": "dft", "energy_above_hull_meV_per_atom": 0, "magnetic_order": "none"}, "notes_on_the_results": {"notes": ["Where the asymmetry is near 1, Vzz's sign and axis say little."]}, "run_times": {"this_property": ["r²SCAN+rVV10 single point with electric field gradients (12 atoms, 120 k-points): 33 s on 4 vCPUs (AMD EPYC)."]}}